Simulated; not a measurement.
{"film": "amorphous Ga–Zn oxide (Ga:Zn = 1:1)", "defect": "one added H", "series": "Added H atoms in amorphous Ga–Zn oxide (Ga:Zn = 1:1), from site to site", "method": "Plane-wave PAW DFT in our DFT code, at the one k-point (¼, ¼, ¼) and at the film's own fixed lattice. r²SCAN found the structures, with the middle of a smooth cutoff at 330 eV in the searches and then at 540 eV. HSE06, DD-PBE0 and HISS are single points at those structures, at 510 eV. DD-PBE0 has 1/ε∞ = 0.306 of exact exchange, by the film's calculated ε∞, and HISS is a double range-separated hybrid. An even number of electrons was relaxed without spin, and then tested for a lower magnetic state in r²SCAN, but in the hybrids only at saddles with a narrow gap. \"HSE06, relaxed\" is no single point, but has each structure converged again in HSE06. At each charge DFT relaxed starting structures about the site, and for a full shell that stayed there a learned potential proposed more. The lowest form at the site was taken, which needn't be the lowest in the cell. Where hops were searched, it then settled, step by step, into any lower minimum that it reaches with its electrons kept, either over less than 0.2 eV or, if that minimum is no hop away, by a way no higher than its lowest hop. Values are for the settled form unless they say otherwise. H was searched throughout one sphere, of radius 3.5 Å about an O, so its forms lie at different places. At +1 it's a hydroxyl. At −1 it was searched as H⁻ on metal, and separately as a hydroxyl beside two electrons that metals trap within 4.2 Å of the H, and a level takes the lower of those in each method unless it says otherwise. That second search mostly began by drawing two metals together as the O between them made way. It had no learned potential, hops or settling, so how fast its form arises is unknown, and charge 0 wasn't started from it. A formation energy has the Fermi level at the conduction edge, counts O from ½O₂ and H from ½H₂ at rest, and has Kumagai and Oba's correction for a charge's images. A level (q/q′) is the Fermi level at which those charges tie. Levels are counted from the same method's conduction edge in the perfect cell, with its atoms at rest, so a negative one is in the gap and a positive one in the band. That edge is at Γ, from a 2×2×2 mesh. Electrons that spread over more than a quarter of the atoms are the band's, and give no value. Atoms' shares and charges, lengths and harmonic wavenumbers are r²SCAN's. A free energy adds the ideal gas and three modes for each atom that comes or goes, and no other change in the film's vibrations or edges. To see whether the glass itself had relaxed, each full shell's form was undone, with any missing O put back in the best of up to 25 holes. A form one hop away wasn't, and may include such a gain. It's the end of one of the lowest few hops, and others may end lower. In, Ga and Zn count as bonded to O within 2.65, 2.35 and 2.5 Å, and to H within 2.45, 2.2 and 2.25. A bond to O is broken or made if it passes that by 0.15 Å on both sides. Coordinates are in Å from the O, the vacant site, the H or the middle of two H.", "film's_making": "The film is modelled by 8 cubic, periodic and stoichiometric cells of 162 atoms, with no surface and no hydrogen of their own. A learned potential cooled each from a melt, at 10 K/ps from 1,900 to 700 K, at no pressure. r²SCAN relaxed the cells to zero pressure, though a cube keeps a shear stress of about 1 GPa, and aged them: it put a vacancy (neutral, and +2) or a proton at each O, or a hydride beside each metal atom, relaxed, undid that and relaxed again, and kept any form that was over 0.04 eV lower with no O–O or metal–metal bond. A wider search can still find lower ones. A sputtered or ALD film isn't made so, and its structure may differ.", "known_errors": "At 34 sites r²SCAN's search was repeated with twice the effort and another seed. Of their 60 forms, 49 kept their energy within 0.05 eV. Seven came out lower, by up to 0.4 eV (about 30% of r²SCAN's gap), and four higher, by up to 0.75. Forms in five compositions were relaxed again in cells eight times as large, in r²SCAN at the lower cutoff and with no new search. Some bare vacancies then gave their electrons to the band, and fell by 0.4 to 1.5 eV (30% of r²SCAN's gap or more), so the small cell can hold forms that a film wouldn't. They were all three neutral ones whose filled level lay within 0.3 eV of the conduction edge, three of 13 from there to 0.7, and seven of nine at +1 within 0.6, but none of 13 deeper forms. With electrons kept at the defect, 39 levels moved by 0.05 eV (root mean square; 4% of that gap), and 81 formation energies by 0.06, but 20 others, in which more than five atoms move over 0.5 Å, by 0.18 (15%). At the same structures, 16 r²SCAN levels differed in VASP by 0.04 eV, and 40 formation energies by 0.07 (root mean squares; 3 and 5% of the gap). From each method's conduction edge, 29 levels lay on average 0.57 eV higher in r²SCAN than in the RPA with G₀W₀'s edge, and 0.40 higher in HSE06 (19 and 14% of G₀W₀'s gap). DD-PBE0's and HISS's differed from the RPA's by 2 and 5% of it (root mean squares), though their gaps are 17% wider. Those tests were made before the hydroxyl was searched at −1. With about twice the starts its energy stayed within 0.05 eV at 17 of 24 sites, fell at six, by up to 0.3 eV (about 25% of r²SCAN's gap), and rose at one, by 0.4. A site then also starts from the whole cell's other minima, which lowered about one in eight, by a median of 0.3 eV and up to 1.2. Others may be missed by as much. In cells eight times as large, 20 forms with two electrons trapped beside one H were relaxed again too. Five of the nine whose filled level lay over r²SCAN's conduction edge or within 0.3 eV of it gave them to the band, but none of 11 deeper ones. With their electrons kept, their levels moved by 0.05 eV (root mean square; 3% of r²SCAN's gap). With the hydroxyl, 13 r²SCAN levels differed in VASP by 0.02 eV (2% of the gap), and 11 lay on average 0.57 eV over the RPA's, HSE06's 0.36 over, DD-PBE0's 0.04 under and HISS's 0.06 over (19, 12, 1 and 2% of G₀W₀'s gap). The correction for images puts its whole charge at the H, which by a model of two point charges lowers its level by about 0.02 eV.", "lab_check": "We found no measured thermodynamic level or formation energy of this defect in an amorphous film, so those and their trends with composition are unchecked. r²SCAN and HSE06 make H a shallow donor in crystalline ZnO, In₂O₃ and β-Ga₂O₃, as H or muonium is observed to be, while DD-PBE0 and HISS put its (+1/−1) level 0.3 eV under β-Ga₂O₃'s conduction edge. In dense amorphous InGaZnO₄ each method makes the lowest H⁺ stabler than the lowest H⁻ up to the conduction edge, in all eight cells, and in HSE06 no neutral atom was stable at any of 58 sites, as measured carriers and muons imply. A hydroxyl beside two trapped electrons, which was searched after that check, is stabler than the cell's lowest H⁺ at the edge in one of them in DD-PBE0 and HISS, and in none in r²SCAN or HSE06. With no bar set, H⁻'s filled level there (at the 50 or so sites where it stood out from the valence band) was on average 27% shallower in HSE06 than a measured state that grows with H but may be OH's, and 3 to 6% deeper in HISS and DD-PBE0. Five of hydrogen's harmonic wavenumbers in crystalline ZnO and In₂O₃ were 5.3% from measured ones in r²SCAN (root mean square, with the stretches' anharmonicity taken out), which just misses our bar of 5%. HSE06's gap of amorphous InGaZnO₄ is 21% under measured ones, and DD-PBE0's and HISS's are 8 to 9% over.", "cell": {"atoms": "Ga36 Zn36 O90", "side_Å": 12.65, "film's_density_g/cm³": 5.17}, "site": "cell 8, site 98, an O that was chosen at random, apart from its cell's others", "cell's_gap_eV": {"r²SCAN": 1.34, "HSE06": 2.56, "DD-PBE0": 3.82, "HISS": 3.46, "HSE06, relaxed": 2.6}, "calculated_static_permittivity_in_the_correction": 10.8, "charges": [{"charge": "+1", "starting_structures": "58, of which 15 went to another place or bonding", "hydrogen_is": "a hydroxyl", "hydrogen": [{"nearest_O_Å": 1.019, "next_O_Å": 1.53, "between_those_O_Å": 2.55, "nearest_O's_metals": "Ga at 1.98 Å (5 O), Zn at 1.98 Å (4 O), Zn at 2.00 Å (4 O)", "Bader_charge_e": 0.62}], "from_the_chosen_site_Å": 1.64, "film's_change": {"furthest_move": "Zn by 1.06 Å", "move_over_0.5_Å": "1 Zn and 1 O", "bonds_broken": "2 Zn–O", "bonds_made": "1 Zn–O"}, "atoms_within_3.5_Å_xyz": "H 0.00 0.00 0.00; O -0.18 -0.57 0.82; O 0.16 0.93 -1.21; Zn -1.41 0.78 1.60; Ga -1.20 -1.96 -0.16; Zn 1.72 -0.93 1.34; O -2.25 -0.31 -0.70; O 2.31 -0.87 -0.53; Ga 1.92 0.51 -1.67; Ga -1.50 0.70 -2.04; Zn 0.70 2.58 -0.25; O 0.05 2.20 1.68; O -0.43 -2.12 -1.85; O 2.49 2.03 -0.78; O -0.18 -3.27 0.74", "H's_wavenumbers_cm⁻¹": [2680, 1301, 1212], "formation_energy_eV": {"r²SCAN": -0.24, "HSE06": 0.0, "DD-PBE0": 0.49, "HISS": 0.3, "HSE06, relaxed": 0.02}, "of_which_the_images'_correction_in_r²SCAN_eV": 0.13, "to_add_for_a_free_energy_eV": {"for its H, against 0.05 bar of H₂": {"100 °C": 0.44}}}, {"charge": "0", "searched_without": "any start from the hydroxyl beside trapped electrons, which with one electron may be a form too, and the lowest", "starting_structures": "2, of which 1 trapped their charge elsewhere in the film and 1 gave electrons to the conduction band", "no_form": "r²SCAN found none here, and the hybrids weren't tried."}, {"charge": "−1", "searched_as": "H⁻ on metal", "starting_structures": "45, of which 3 went to another place or bonding and 4 gave electrons to the conduction band", "hydrogen_is": "H on metal", "hydrogen": [{"nearest_O_Å": 2.456, "its_metals": "Zn at 1.64 Å (3 O), Ga at 1.77 Å (4 O)", "Bader_charge_e": -0.45}], "from_the_chosen_site_Å": 2.94, "film's_change": {"furthest_move": "O by 0.45 Å"}, "atoms_within_3.5_Å_xyz": "H 0.00 0.00 0.00; Zn -0.30 -1.61 -0.16; Ga -0.58 0.71 1.51; Zn -1.25 1.59 -1.29; O 1.08 1.70 1.41; O 0.47 1.21 -2.11; O -0.34 -1.01 2.27; O -2.14 1.26 0.53; O 0.29 -1.79 -2.01; O -2.27 -1.85 0.07; Ga -0.15 -0.31 -2.96; O -1.86 0.11 -2.44; Zn 2.50 0.45 1.85; O 2.61 -1.40 1.10; O 0.36 -3.41 0.52; Zn -3.47 -0.23 0.14", "H's_wavenumbers_cm⁻¹": [1552, 1193, 712], "highest_filled_Kohn–Sham_level_with_over_8%_on_H,_where_near_or_over_the_valence_edge_eV": {"r²SCAN": -1.22, "HSE06": -2.17, "DD-PBE0": -3.39, "HISS": -2.98, "HSE06, relaxed": -2.23}, "formation_energy_eV": {"r²SCAN": 0.82, "HSE06": 0.62, "DD-PBE0": 0.08, "HISS": 0.22, "HSE06, relaxed": 0.6}, "of_which_the_images'_correction_in_r²SCAN_eV": 0.13, "to_add_for_a_free_energy_eV": {"for its H, against 0.05 bar of H₂": {"100 °C": 0.33}}}, {"charge": "−1", "searched_as": "a hydroxyl beside two trapped electrons", "starting_structures": "81, of which 18 gave electrons to the conduction band, 12 went to another place or bonding and 4 trapped their charge elsewhere in the film", "hydrogen_is": "a hydroxyl", "hydrogen": [{"nearest_O_Å": 0.977, "next_O_Å": 1.74, "between_those_O_Å": 2.68, "nearest_O's_metals": "Zn at 1.92 Å (3 O), Zn at 1.96 Å (4 O), Zn at 2.38 Å (6 O)", "Bader_charge_e": 0.61}], "trapped_electrons": {"of_the_highest_filled_level": "Ga with 3 O has 22% (and gains 0.74 e), Zn with 3 O has 19% (and gains 0.44 e)", "closest_of_those_metals": "Ga–Zn at 2.42 Å, against 3.46 in the perfect film"}, "from_the_chosen_site_Å": 2.75, "film's_change": {"furthest_move": "O by 2.87 Å", "move_over_0.5_Å": "2 O, 5 Zn and 1 Ga", "bonds_broken": "2 Ga–O and 6 Zn–O", "bonds_made": "1 Ga–O and 4 Zn–O"}, "atoms_within_3.5_Å_xyz": "H 0.00 0.00 0.00; O 0.30 0.61 0.70; O -0.09 -0.79 -1.55; Zn -1.13 0.76 1.99; Zn 2.19 0.44 1.17; O -2.50 0.38 0.64; Ga -0.97 -2.27 -0.89; Ga 1.70 -0.08 -2.05; Zn -1.14 0.70 -2.34; O -1.29 -2.24 0.92; Zn 1.28 2.46 -0.43; O 2.59 0.94 -0.70; O 0.59 1.55 -2.47; O 2.63 -1.65 -1.51; O 1.43 -2.78 1.52", "H's_wavenumbers_cm⁻¹": [3437, 1024, 832], "trapped_electrons'_Kohn–Sham_level_eV": {"r²SCAN": -0.77, "HSE06": -1.52, "DD-PBE0": -2.63, "HISS": -2.12, "HSE06, relaxed": -1.51}, "formation_energy_eV": {"r²SCAN": 1.16, "HSE06": 0.92, "DD-PBE0": 0.4, "HISS": 0.54, "HSE06, relaxed": 0.89}, "of_which_the_images'_correction_in_r²SCAN_eV": 0.15, "relaxed_at_+1,_in_r²SCAN_at_the_lower_cutoff": {"over_the_form_given_at_+1_eV": 0.31, "film's_furthest_atom_from_its_first_place_Å": 2.49}}], "level_(+1/−1)_from_the_conduction_edge_eV": {"r²SCAN": 0.53, "HSE06": 0.31, "DD-PBE0": -0.21, "HISS": -0.04, "HSE06, relaxed": 0.29}, "that_level_with_each_form_at_−1_eV": {"searched as H⁻ on metal": {"r²SCAN": 0.53, "HSE06": 0.31, "DD-PBE0": -0.21, "HISS": -0.04, "HSE06, relaxed": 0.29}, "searched as a hydroxyl beside two trapped electrons": {"r²SCAN": 0.7, "HSE06": 0.46, "DD-PBE0": -0.04, "HISS": 0.12, "HSE06, relaxed": 0.44}}, "stable_charge_at_the_conduction_edge,_before_any_hop": {"r²SCAN": "+1", "HSE06": "+1", "DD-PBE0": "−1", "HISS": "−1", "HSE06, relaxed": "+1"}, "those_methods_agree_on_it": false, "notes": ["In the second form at −1, the film doesn't go back once the defect is undone, but in r²SCAN stays 1.67 eV over where it began."], "note_on_the_runs": "A run of rough relaxations has up to four, with the time of all and the steps of the longest.", "run_times": ["rough r²SCAN relaxations of a search, in our DFT code, 55 runs (162 to 163 atoms): 56 to 2,200 s each on 4 vCPUs (AMD EPYC, Intel Xeon).", "relaxations with a learned potential, and not DFT, 2 runs (163 atoms): 5 to 8 s each on one shared H100.", "r²SCAN relaxation and single point, in our DFT code, 5 runs (162 to 163 atoms): 184 to 428 s each on 8 vCPUs (AMD EPYC, Intel Xeon).", "single points in HSE06, DD-PBE0, HISS, with the search for lower states, in our DFT code, 4 runs (162 to 163 atoms): 38 to 47 s each on one H100.", "HSE06 relaxation and single point, in our DFT code, 4 runs (162 to 163 atoms): 24 to 30 s each on one H100.", "r²SCAN force constants by finite differences, in our DFT code, 3 runs (163 atoms): 455 to 887 s each on 8 vCPUs (Intel Xeon).", "the molecule H₂ in each method, in our DFT code (2 atoms): 50 s on one H200.", "single points in r²SCAN, HSE06, DD-PBE0, HISS, with the search for lower states, in our DFT code (162 atoms): 129 s on one H100.", "single points in HSE06, with the search for lower states, in our DFT code (162 atoms): 43 s on one H100."]}